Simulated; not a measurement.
{"formula": "OsTe2", "space_group": "Pa-3", "property": "each d shell's own U and V, and the gap and moments with them", "method": {"name": "linear response for U and V, starting from the crystal as relaxed in r²SCAN", "program": "dft", "settings": {"element": "Os"}, "run_in": "PBEsol+U+V", "as_run": ["The DFT code calculated U and V by linear response in PBEsol, without spin and with no atom moved, and repeated that until they were self-consistent."], "by_quantity": ["band gap: PBEsol with its own U and V"], "in_general": "U, the repulsion within a d shell, and V, that with the ligands' p shells, come from their occupations' response to shifted levels, self-consistently in PBEsol, on the ground state's structure and magnetic order. A U belongs to its functional and orbitals, here the 2+ ions'. Gaps missed measured ones by 0.7 eV on average. A 3d oxide's valence top can be falsely O p, as in LiCoO₂. The DFT code calculates the states, their responses and each U and V. Our own scripts take means, gaps and orbitals' shares from its outputs, and the middle of any V that it gives only as a range.", "caveats": ["U and V are calculated, but the orbitals on which they act were chosen here partly for giving gaps nearer to some measured ones, perhaps including this crystal's."]}, "notes": ["The DFT code calculated U and V by linear response in PBEsol, without spin and with no atom moved, and repeated that until they were self-consistent."], "structure": {"cell": {"a": 6.441}, "sites": [["Os", "4a", 0, 0, 0], ["Te", "8c", 0.3729, 0.3729, 0.3729]], "relaxed_in": "r²SCAN", "starting_structure": "a measured one from the Crystallography Open Database"}, "values": {"mean_U_by_linear_response_in_eV": 4.63, "mean_V_to_the_ligands_by_linear_response_in_eV": 0.37, "band_gap_by_PBEsol+U+V_in_eV": 0.27, "largest_moment_of_an_atom_by_PBEsol+U+V_in_μB": 0, "d_share_of_the_valence-band_top_by_PBEsol+U+V_in_%": 35}, "notes_on_the_results": {"notes": ["U: Os 4.63 eV. V: Os–Te 0.37 eV at 2.67 Å.", "Raising the d levels of one Os atom drives electrons out of its shell at 0.510 per eV with the potential held, and at 0.158 once the other electrons have responded. U is roughly the difference of those two rates' reciprocals.", "Occupations of the natural d orbitals, out of 1: Os, 7.19 electrons, 0.91, 0.87 × 2, 0.47 × 2 of each spin.", "Band gap: U and V give 0.27 eV, the same U alone gives 0.29 eV, and plain PBEsol gives none.", "Within 0.3 eV of the k-mesh's band edges, the valence band is 57% Te p and 35% Os d, and the conduction band 93% Te p. Here d is counted on the 2+ ions' orbitals."]}, "run_times": {"this_calculation": ["PBEsol+U+V self-consistent Hubbard parameters by DFPT with ground states and bands (12 atoms, 4×4×4 k-mesh, 4-point q-mesh): 2.1 min on 32 vCPUs (Intel Xeon)."]}}